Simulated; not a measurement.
{"formula": "WP5O15", "space_group": "P2_1/m", "property": "relaxed structure and formation energy", "method": {"name": "r²SCAN+U+rVV10 (U = 3 eV on W)", "program": "dft", "known_error": "On oxides and halides with a U in our tests, it missed measured formation enthalpies by 0.03 eV per atom and volumes by 2% on average. Its competing phases and elements may have used any of our builds. Put on one zero, their energies agreed within 0.13 meV per atom in nine of ten, but about one magnetic run in fifty ended in another state."}, "notes": ["A learned potential took the relaxation's first steps, and DFT finished it. No distortion of lower symmetry was looked for, except any that an order of spins or orbitals brings, so the crystal may be unstable against one.", "The values with spin–orbit coupling rest on a further run, with no atom moved and the spins started along c. All the others leave it out.", "The hull is built from a list of measured and predicted phases of these elements, in the same method. Most of those were relaxed by a learned potential and then loosely by DFT, which in a few left the potential's cell as it was.", "The energies of the metals with a U, and of O₂, F₂ and Cl₂, each have a shift that is fitted to measured formation enthalpies.", "A label such as P1 counts that element's sites, in the structure's order.", "The formation energy is relative to W's fitted energy, black P (measured enthalpies usually start from red P or else from white P, which lies higher) and O₂'s fitted energy.", "Its gap is called direct or indirect in the zone of the magnetic cell, which is twice as large as the crystal's primitive cell and folds its bands.", "The formation energy isn't corrected for spin–orbit coupling.", "The magnetic orders were compared without spin–orbit coupling, which is strong on W, and can change which is lowest.", "r²SCAN+U+rVV10 can choose the wrong magnetic order, or give one to a crystal that really has none.", "A U can give moments to a compound with one d electron that really has none, as it does the metal SrVO₃, and VO₂, whose ions really pair."], "caution": "Some of these results are doubtful; see the notes after them.", "structure": {"cell": {"a": 5.19, "b": 13.76, "c": 8.347, "beta": 103.51}, "sites": [["W", "2a", 0, 0, 0], ["P", "2e", 0.0508, 0.25, 0.4564], ["P", "4f", 0.1559, 0.0812, 0.66], ["P", "4f", 0.4954, 0.1432, 0.9838], ["O", "2e", 0.3403, 0.25, 0.4842], ["O", "2e", 0.4509, 0.25, 0.0382], ["O", "2e", 0.8547, 0.25, 0.2995], ["O", "4f", 0.002, 0.5348, 0.2159], ["O", "4f", 0.0322, 0.6615, 0.4248], ["O", "4f", 0.2124, 0.6207, 0.9797], ["O", "4f", 0.2821, 0.0116, 0.5737], ["O", "4f", 0.3387, 0.0765, 0.0696], ["O", "4f", 0.381, 0.1424, 0.7955]], "relaxed_in": "r²SCAN+U+rVV10 (U = 3 eV on W)", "before_relaxation": {"source": "a calculated one from the Alexandria database", "space_group": "P2_1/m", "cell": {"a": 5.335, "b": 14.019, "c": 8.674, "beta": 103.1}, "sites": [["W", "2a", 0, 0, 0], ["P", "2e", 0.0589, 0.25, 0.4671], ["P", "4f", 0.1577, 0.0828, 0.6698], ["P", "4f", 0.4889, 0.1433, 0.9841], ["O", "2e", 0.3422, 0.25, 0.4943], ["O", "2e", 0.4678, 0.25, 0.0403], ["O", "2e", 0.8649, 0.25, 0.3169], ["O", "4f", 0.0031, 0.5383, 0.2111], ["O", "4f", 0.024, 0.6619, 0.4152], ["O", "4f", 0.2288, 0.6152, 0.9785], ["O", "4f", 0.2838, 0.0126, 0.5894], ["O", "4f", 0.3234, 0.0825, 0.068], ["O", "4f", 0.3772, 0.1444, 0.8023]]}}, "values": {"formation_energy_eV_per_atom": -2.14, "energy_above_hull_meV_per_atom": 100, "band_gap_eV": 1.27, "gap_is_direct": true, "least_direct_gap_eV": 1.27, "density_g_per_cm3": 3.32, "volume_Å3_per_atom": 13.8, "magnetic_order": "antiferromagnetic", "kind_of_order_is_decided_in_this_method": true, "net_moment_μB_per_formula_unit": 0.0, "band_gap_with_spin_orbit_eV": 1.19, "dimensions_of_bonding": 2, "is_polar": false, "nearest_neighbours_Å": {"P–O": 1.44, "W–O": 1.86}, "neighbours": {"W": "6 O (2 at 1.86, 2 at 2.01 and 2 at 2.02 Å) [WO₆ octahedron]", "P1": "4 O (1 at 1.46, 1 at 1.47 and 2 at 1.69 Å, the nearest two 128° apart)", "P2 and P3": "4 O at 1.44 to 1.65 Å", "O1, O3 and O7": "1 P at 1.44 to 1.47 Å", "O2, O5 and O9": "2 P at 1.53 to 1.69 Å (125 to 139° apart)", "O4, O6 and O8": "1 P at 1.51 to 1.60 Å and 1 W at 1.86 to 2.02 Å (P–O–W 134 to 147°)"}, "lowest_mixture_of_other_formulas": [{"formula": "P2O5", "space_group": "Pnma", "share_of_atoms": 0.556, "formation_energy_eV_per_atom": -2.201, "structure_is_from": "the Materials Project"}, {"formula": "W2(PO4)3", "space_group": "R-3", "share_of_atoms": 0.27, "formation_energy_eV_per_atom": -2.299, "structure_is_from": "the Materials Project"}, {"formula": "WO(P2O7)", "space_group": "C2/m", "share_of_atoms": 0.175, "formation_energy_eV_per_atom": -2.269, "structure_is_from": "the Materials Project"}], "energy_above_that_mixture_meV_per_atom": 100}, "notes_on_the_results": {"notes": ["Through its 6 O, W shares corners with 6 P. Through its 4 O, P1 shares corners with 2 P (P–O–P 125°). Through its 4 O, P2 shares corners with 1 W and 2 P (P–O–P 125 to 138°). Through its 4 O, P3 shares corners with 2 W and 2 P (P–O–P 138 to 139°).", "The strongest bonds, judged by their lengths, form layers, and the shortest contact between those is O–O at 2.65 Å.", "Occupations of the d shells' natural orbitals, out of 1 for each spin, with U = 3 eV on W: W, majority 0.98, 0.37, 0.32 × 2, 0.27 and minority 0.35, 0.32, 0.28, 0.24, 0.16.", "The electrons with a U may settle in several states, and this is the lowest that a search found in this cell.", "The gap in r²SCAN+U+rVV10 may be too narrow, but a U on Mo or W can also open a gap in a crystal that is really a metal."]}, "run_times": {"relaxation_and_ground_state": ["The learned potential PET-MAD, first guess at the structure, which DFT may not use (42 atoms): 24 s on 4 vCPUs (AMD EPYC).", "r²SCAN+U+rVV10 single point, 21 runs: from 8 s (42 atoms, 24 k-points, light settings) to 31 s (84 atoms, 12 k-points, spin-polarised, light settings) on 16 vCPUs, summing to 7.0 min.", "r²SCAN+U+rVV10 search for the lowest filling of the orbitals, 2 runs (spin-polarised, light settings): 47 s (84 atoms, 4 k-points) and 3.1 min (42 atoms, 6 k-points) on 16 vCPUs.", "r²SCAN+U+rVV10 relaxation, 4 runs (spin-polarised): from 44 s (42 atoms, 80 k-points, 2 steps) to 81 s (84 atoms, 40 k-points, 2 steps) on 16 vCPUs (AMD EPYC), summing to 3.9 min.", "r²SCAN+U+rVV10 single point with band energies, 3 runs (84 atoms, spin-polarised): from 48 s (6 k-points, bands at 12 k-points) to 2.9 min (40 k-points, bands at 37 k-points) on 16 vCPUs (AMD EPYC), summing to 6.0 min.", "r²SCAN+U+rVV10+SOC single point with band energies (84 atoms, 6 k-points, bands at 12 k-points): 2.6 min on 16 vCPUs (AMD EPYC).", "Together these used 6.3 vCPU-hours."]}}